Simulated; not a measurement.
{"formula": "SbSeS5", "space_group": "P1", "property": "Seebeck coefficient against doping and temperature", "of": {"carriers": "electrons"}, "method": {"name": "Boltzmann equation at a constant relaxation time, on HSE06's bands with spin–orbit coupling, as our own script fitted them to its levels and r²SCAN's", "program": "The DFT code and BoltzTraP2 26.3.1", "known_error": "In our only tests with gaps over 1 eV in r²SCAN, on three oxides and TiCoSb, whose gaps reach 2.2 eV, it fell short of all 14 measured coefficients, typically by a third. Our checks add no k-points between the lines that a note describes, so a value can occasionally be off by several times what they show, above all where many bands cross near an edge, as in a supercell."}, "notes": ["Each mass is that of one parabolic band with as many electrons and the same conductivity or Seebeck coefficient.", "While one sign of carrier conducts, the coefficient depends on how the relaxation time changes with energy, and not on its length. The second set of values has scattering in proportion to the density of states, which in doped crystals missed measurements by more, nearly always falling short, and sometimes had the wrong sign.", "The highest power factor is sought among the dopings of 10¹⁷ to 10²¹ per cm³ that give the coefficient the carriers' own sign, and leave the Fermi level within 0.5 eV of the gap.", "Doping only moves the Fermi level in the static crystal's bands, which is crude at 10²¹ per cm³. Phonon drag and polarons are left out, and whether the crystal can be so doped or so heated isn't calculated.", "The remaining notes are on the crystal's structure and ground state.", "The gap in r²SCAN+rVV10 is typically 20 to 30% too narrow, by our tests."], "caution": "Some of these results are doubtful; see the notes after them.", "structure": {"cell": {"a": 6.346, "b": 7.174, "c": 9.685, "alpha": 68.86, "beta": 75.93, "gamma": 78.93}, "sites": [["Sb", "1a", 0, 0, 0], ["Sb", "1a", 0.3281, 1.0603, 0.282], ["Se", "1a", 0.1411, 0.1868, 0.5939], ["Se", "1a", 0.8353, 0.6874, 0.5492], ["S", "1a", -0.0565, -0.0406, 0.7675], ["S", "1a", 0.3806, 0.0939, -0.1107], ["S", "1a", 0.5125, 0.9137, 0.0753], ["S", "1a", 0.3535, 0.7039, 0.4556], ["S", "1a", 0.5756, 0.4494, 0.2105], ["S", "1a", 0.4749, 0.6906, 0.6359], ["S", "1a", 0.5967, 0.447, -0.0062], ["S", "1a", 0.6552, 1.1477, 0.3288], ["S", "1a", 0.9225, 0.3727, -0.0781], ["S", "1a", 0.9187, 0.4301, 0.4647]], "relaxed_in": "r²SCAN+rVV10", "starting_structure": "a calculated one from the Alexandria database"}, "values": {"net_doping_per_cm3": [1e+18, 1e+19, 1e+20, 1e+21], "seebeck_coefficient_microvolt_per_K": {"300 K": [-552, -354, -161, -24], "600 K": [-617, -418, -222, -46], "900 K": [-652, -454, -256, -67]}, "seebeck_coefficient_with_scattering_by_density_of_states_microvolt_per_K": {"300 K": [-526, -328, -141, 3], "600 K": [-590, -391, -194, -10], "900 K": [-623, -424, -226, -29]}, "seebeck_coefficient_by_axis_microvolt_per_K": {"best conducting": {"300 K": [-554, -356, -165, -36], "600 K": [-624, -426, -230, -59], "900 K": [-662, -464, -266, -78]}, "second": {"300 K": [-549, -351, -156, -4], "600 K": [-606, -408, -210, -18], "900 K": [-636, -438, -239, -40]}, "third": {"300 K": [-565, -366, -172, -32], "600 K": [-633, -435, -239, -85], "900 K": [-687, -489, -293, -134]}}, "conductivity_over_relaxation_time_1e18_per_ohm_m_s": {"300 K": [0.033, 0.33, 3.2, 20], "600 K": [0.029, 0.29, 2.8, 18], "900 K": [0.024, 0.24, 2.3, 15]}, "conductivity_over_relaxation_time_by_axis_1e18_per_ohm_m_s": {"best conducting": {"300 K": [0.053, 0.52, 5.1, 37], "600 K": [0.047, 0.47, 4.5, 34], "900 K": [0.04, 0.4, 3.9, 29]}, "second": {"300 K": [0.046, 0.46, 4.3, 22], "600 K": [0.037, 0.37, 3.5, 18], "900 K": [0.029, 0.29, 2.7, 15]}, "third": {"300 K": [0.0022, 0.022, 0.22, 1.7], "600 K": [0.0021, 0.021, 0.2, 1.7], "900 K": [0.0019, 0.019, 0.19, 1.7]}}, "fermi_level_above_the_conduction_band_bottom_eV": {"300 K": [-0.11, -0.05, 0.03, 0.22], "600 K": [-0.27, -0.15, -0.02, 0.21], "900 K": [-0.44, -0.26, -0.08, 0.18]}, "conductivity_mass_in_electron_masses": {"300 K": [0.84, 0.84, 0.87, 1.4], "600 K": [0.98, 0.99, 1.0, 1.6], "900 K": [1.2, 1.2, 1.2, 1.8]}, "seebeck_mass_in_electron_masses": {"300 K": [1.6, 1.6, 1.5, 0.81], "600 K": [1.3, 1.3, 1.2, 0.77], "900 K": [1.1, 1.1, 1.1, 0.77]}, "highest_power_factor_over_relaxation_time_1e10_W_per_m_K2_s": {"300 K": 8.4, "600 K": 14, "900 K": 17}, "doping_at_that_power_factor_per_cm3": {"300 K": 9e+19, "600 K": 2e+20, "900 K": 2e+20}, "seebeck_coefficient_at_that_power_factor_microvolt_per_K": {"300 K": -170, "600 K": -180, "900 K": -185}, "gap_of_these_bands_eV": 2.34}, "ground_state": {"method": "r²SCAN+rVV10", "program": "dft", "energy_above_hull_meV_per_atom": 106, "magnetic_order": "none"}, "notes_on_the_results": {"notes": ["The bands are r²SCAN's, corrected by a fit to HSE06's own levels at 37 k-points. Near the edges the fit misses a point that is left out of it by about 6 meV, on average.", "The bands have a gap of 2.34 eV, against a gap of 1.78 eV in r²SCAN with spin–orbit coupling.", "Within 0.3 eV of their bottom, the conduction bands have minima at the zone-boundary point k = (0.5, 0.5, 0.5) (one valley). Here k is in the reciprocal axes of the conventional cell. Valleys with a barrier of under 15 meV between them count as one. Where two bands cross, the interpolation can make the crossing look like a valley.", "The sums count the calculated bands' states within 1.2 eV of the band edges, with BoltzTraP2's limit on the Fermi function's argument (fd._FD_XMAX) set to 60. For the second set, our script finds the mean squared velocity at each energy in bins of 0.005 meV, on up to eight randomly shifted k-meshes.", "BoltzTraP2 interpolated the bands from 1,476 k-points that symmetry leaves distinct, and misses further points near the edges by about 1 meV. The crystal's lattice planes lie up to 8.9 Å apart, so each k-point near a band edge was put on a line of 16 across the zone, at right angles to those planes. As a check, the sums were repeated with lines of half as many, and with a Fourier series that is smoother from one line to the next, each time with other random shifts. That changes the given tables of Seebeck coefficients and conductivities by 1% or less, with a coefficient's size taken as at least 86 μV/K and at most 500.", "The values without an axis are for grains of all orientations side by side. In so low a symmetry the axes are the conductivity's principal ones, which are found anew at each doping and temperature. It can conduct under 5% as well along the third as it does at best, so the coefficient there is of little use.", "The remaining notes are on the crystal's structure and ground state.", "The crystal's relaxation moved far from the starting structure."]}, "run_times": {"this_property": ["r²SCAN single point, 2 runs (14 atoms): 16 s (24 k-points) and 43 s (120 k-points) on 4 vCPUs (Intel Xeon 6975P-C).", "r²SCAN single point with band energies, 3 runs (14 atoms, 24 k-points): from 21 s (bands at 45 k-points) to 2.3 min (bands at 118 k-points) on 4 vCPUs (Intel Xeon), summing to 3.5 min.", "r²SCAN+SOC single point with band energies, 9 runs (14 atoms, 24 k-points): from 22 s (bands at 7 k-points) to 84 s (bands at 85 k-points) on 16 vCPUs, summing to 8.8 min.", "Gaussian-process model of a hybrid's correction to the bands, 3 runs: 4 to 6 s each on 4 vCPUs, summing to 16 s.", "HSE06+SOC single point with band energies, 2 runs (14 atoms, 12 k-points, light settings): 8.1 min (bands at 18 k-points) and 10 min (bands at 12 k-points) on 16 vCPUs (Intel Xeon).", "r²SCAN+SOC single point with band energies, 9 runs (14 atoms, 24 k-points): from 85 s to 4.9 min (both of those: bands at 112 k-points) on 16 vCPUs (Intel Xeon), summing to 28 min.", "BoltzTraP2, band interpolation and Boltzmann transport, 3 runs (14 atoms, 24 bands): from 19 s (1,148 irreducible k-points) to 25 s (1,476 irreducible k-points) on 4 vCPUs (AMD EPYC), summing to 67 s.", "BoltzTraP2, band interpolation and search for valleys (14 atoms, 24 bands, 475 irreducible k-points): 5 s on 4 vCPUs (AMD EPYC).", "Together these used 15 vCPU-hours."]}}